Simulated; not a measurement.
{"formula": "MgZr5Ru4", "space_group": "P4/mmm", "property": "orbital make-up of the electronic states", "method": {"name": "r²SCAN, with Löwdin's projections of the states", "program": "our DFT code", "known_error": "In our tests on 61 crystals, our DFT code and VASP agreed within 0.05 eV on a centre and 1 point on a share nine times in ten, but another choice of orbitals often changes a share by 10 to 60% of itself, and typically moves a centre by 0.1 eV, or by 0.3 for an early metal's d and 0.7 for a metal's p."}, "notes": ["Our DFT code projects the states on free atoms' orbitals, made orthogonal by Löwdin's method, and our own script averages over energy, so counts and shares are approximate.", "A shell's centre is the mean energy of the middle 80% of its filled states, over all its element's atoms, and its marks are the means around their 10% and 90% points. Its count includes its share of the bonds, so a formally empty shell has one too.", "Energies are from the Fermi level, and states are counted down to −12 eV, or −17 for Zr 4d. A shell may have gaps between its marks, so its centre is a mean and needn't be a level. Weight in a distant band can pull a mark far out, and the centre too.", "Densities of states are of both spins, and are converged to about 5%, except beside narrow peaks and in dips. Those at the Fermi level are averaged over about 0.1 eV, so beside a steep edge they take in its tail.", "The rest of the states lies in shells that aren't named, such as most elements' outer s, or in no orbital, as between the atoms. Most metals' empty p shells aren't projected on, so their neighbours' counts and shares take in part of that weight."], "caution": "The crystal's structure or ground state is in some doubt; see the notes after the results.", "structure": {"cell": {"a": 3.272, "c": 16.968}, "sites": [["Mg", "1a", 0, 0, 0], ["Zr", "1d", 0.5, 0.5, 0.5], ["Zr", "2h", 0.5, 0.5, 0.1173], ["Zr", "2h", 0.5, 0.5, 0.3082], ["Ru", "2g", 0, 0, 0.2117], ["Ru", "2g", 0, 0, 0.4042]], "relaxed_in": "r²SCAN", "starting_structure": "a calculated one from the Alexandria database"}, "values": {"filled_shells": {"Zr 4d": {"electrons_per_atom": 3.0, "centre_eV": -2.55, "lower_mark_eV": -4.3, "upper_mark_eV": -0.6}, "Ru 4d": {"electrons_per_atom": 7.4, "centre_eV": -2.75, "lower_mark_eV": -4.1, "upper_mark_eV": -1.5}}, "states_at_the_fermi_level_per_eV_per_atom": 0.26, "mean_states_per_eV_per_atom_in_ranges_from_the_fermi_level": {"−1.5 to 0 eV": 0.57, "−0.3 to 0 eV": 0.35, "0 to 0.3 eV": 0.27, "0 to 1.5 eV": 0.96}, "shares_at_the_fermi_level_percent": {"Zr 4d": 58, "Ru 4d": 23, "the rest": 19}, "states_at_the_fermi_level_per_eV_per_atom_of_its_element": {"Zr 4d": 0.3, "Ru 4d": 0.15}}, "ground_state": {"method": "r²SCAN", "program": "our DFT code", "energy_above_hull_meV_per_atom": 38, "magnetic_order": "antiferromagnetic", "kind_of_order_is_decided_in_this_method": false}, "notes_on_the_results": {"notes": ["Within 1.5 eV of the Fermi level the density of states, per eV and atom and averaged over about 0.1 eV, is highest (1.46) at +1.35 eV. Within 1.5 eV of the Fermi level it is lowest (0.25) at +0.05 eV.", "The remaining notes are on the crystal's structure and ground state.", "The magnetic order is undecided, since the lowest states are too close to rank with confidence. Only some starts reach its moments, and DFT often gives such a metal moments that the real one lacks, so this one's may not be real."]}, "run_times": {"this_property": ["Our DFT code, r²SCAN single point with density of states (10 atoms, 363 k-points, 1,600-point k-mesh for the density of states, spin-polarised): 73 s on 16 vCPUs (AMD EPYC)."]}}